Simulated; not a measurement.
{"formula": "ZnS", "space_group": "P6_3mc", "property": "refractive index and optical absorption", "method": {"name": "r²SCAN by independent particles, moved to HSE06's gap, without excitons, local fields, phonons or spin–orbit coupling", "program": "dft", "known_error": "In our tests on 54 crystals with direct gaps over 1.2 eV, it missed the refractive index measured below the gap by 3% on average, while Abbe numbers were about a quarter too high, and absorption near the edge was often only half the measured."}, "notes": ["The onsets share the error of HSE06's gap. In our tests on 150 semiconductors to which it gave 1 to 4 eV, HSE06 missed the measured gap by 0.3 eV on average, and was up to about 1 eV too narrow in ionic ones.", "The remaining notes are on the crystal's structure and ground state.", "The gap in r²SCAN is typically 20 to 30% too narrow, by our tests."], "structure": {"cell": {"a": 3.811, "c": 62.244}, "sites": [["Zn", "2a", 0, 0, 0], ["Zn", "2a", 0, 0, 0.15], ["Zn", "2a", 0, 0, 0.2999], ["Zn", "2b", "1/3", "2/3", 0.05], ["Zn", "2b", "1/3", "2/3", 0.1999], ["Zn", "2b", "1/3", "2/3", 0.3499], ["Zn", "2b", "1/3", "2/3", 0.45], ["Zn", "2b", "1/3", "2/3", 0.6], ["Zn", "2b", "1/3", "2/3", 0.7499], ["Zn", "2b", "1/3", "2/3", 0.9], ["S", "2a", 0, 0, 0.0375], ["S", "2a", 0, 0, 0.1874], ["S", "2a", 0, 0, 0.3374], ["S", "2b", "1/3", "2/3", 0.0875], ["S", "2b", "1/3", "2/3", 0.2374], ["S", "2b", "1/3", "2/3", 0.3874], ["S", "2b", "1/3", "2/3", 0.4875], ["S", "2b", "1/3", "2/3", 0.6375], ["S", "2b", "1/3", "2/3", 0.7874], ["S", "2b", "1/3", "2/3", 0.9375]], "relaxed_in": "r²SCAN", "starting_structure": "a calculated one from the Materials Project"}, "values": {"refractive_index_at_long_wavelengths": 2.28, "electronic_permittivity": 5.21, "refractive_index_at_589_nm": 2.37, "birefringence_at_long_wavelengths": 0.002, "birefringence_at_589_nm": 0.002, "abbe_number": 20, "onset_of_direct_absorption_at_1_per_μm_eV": 3.41, "onset_above_band_gap_eV": 0.02, "onset_of_direct_absorption_at_10_per_μm_eV": 4.57, "direct_absorption_at_589_nm_per_μm": 0, "efficiency_of_an_ideal_solar_cell_0.5_μm_thick_by_direct_absorption_percent": 1.6}, "measured": ["Measured on ZnS (phase not stated): electronic permittivity 5.07 (300 K).", "Measured on ZnS (phase not stated): electronic permittivity 5.", "Measured on ZnS (phase not stated): electronic permittivity 5.07 (square of refractive index, labelled sodium D line).", "Measured on ZnS (F-43m): refractive index 2.37 (at 589 nm).", "Measured on ZnS (sphalerite, F-43m): refractive index 2.368 (visible).", "Measured on ZnS (phase not stated): refractive index 2.4 (approximate).", "Measured on ZnS (wurtzite, P63mc): size of the birefringence 0.004 (single crystal, at 1400 nm)."], "ground_state": {"method": "r²SCAN", "program": "dft", "energy_above_hull_meV_per_atom": 0, "magnetic_order": "none"}, "notes_on_the_results": {"notes": ["Every transition is moved up by 0.67 eV, which makes the least direct gap 3.38 eV, as in HSE06. That is also its band gap.", "The transition across r²SCAN's least direct gap, at Γ, is allowed: its Kane energy 2|p|²/m is 11.07 eV, as a mean over polarisations. That is summed over the 7 transitions within about 0.03 eV of the lowest.", "The polarisations' onsets lie close together: their spread, from where one reaches 1 per μm to where all do, is 0.01 eV.", "Up to 10 eV, the mean ε₂, smoothed, has peaks of 17 at 7.1 eV and 9.0 at 8.6 eV."]}, "run_times": {"this_property": ["HSE06 single point with band energies (40 atoms, 36 k-points, bands at 1 k-point): 3.0 min on 32 vCPUs (AMD EPYC).", "r²SCAN single point with independent-particle optics, 2 runs (40 atoms, 64 k-points): 36 s (1 k-point for the optics, 71 empty bands) and 35 min (151 empty bands) on 16 vCPUs (AMD EPYC).", "Together these used 11 vCPU-hours."]}}